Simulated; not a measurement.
{"film": "amorphous In–Ga oxide (In:Ga = 1:2)", "defect": "two H in an oxygen vacancy", "method": "Plane-wave PAW DFT in VASP 6.6.1, with the potentials In_d, Ga_d_GW, Zn, O and H, at 450 eV, in a periodic amorphous cell of about 72 metal atoms, made self-consistent at the one k-point (¼, ¼, ¼). Each run begins with a rough one in PBEsol, which in a charged cell gives a BRMIX warning, as it starts from neutral atoms. Every run is a single point at a structure that r²SCAN relaxed in our DFT code, in a cell that a learned potential had quenched. A defect's structure is a minimum from a search about one site. It needn't be the lowest there, nor its charge the stable one. The cell has one defect for about 100 O, and a uniform background cancels any charge. Its O are matched to the perfect film's by the least movement, which also names any vacant site, and a distance from the defect is from the nearest of that site and its H. r²SCAN and LAK are meta-GGAs, and HSE06 is a screened hybrid. A quadrupole coupling, as NMR sees it, is C_Q = eQV_zz/h, where V_zz is the largest principal value in size of the electric field gradient at the nucleus, with the atoms at rest and no spin. η is that tensor's asymmetry, from 0 to 1, and near 1 the sign of C_Q means little. Q is 2.85783 for ²H, −25.58 for ¹⁷O, 772 for ¹¹⁵In, 107 for ⁷¹Ga and 122 for ⁶⁷Zn, in mb (Pyykkö, Mol. Phys. 116, 1328, 2018), the last good to 8%. The cores are frozen, so their polarisation is left out. The atoms described are any H, any hydroxyl's O, the nearest metal to any H on metal and, where electrons are trapped, the nearby metal or pair of metals whose spheres gain most s electrons in r²SCAN. Beside an H, those must also match the metals that hold the electrons in our DFT code. If that leaves no O or no metal, the most changed one is added, which is that within 4 Å whose 1s level the defect moves most, up or down. In, Ga and Zn count as bonded to O within 2.65, 2.35 and 2.5 Å, and to H within 2.45, 2.2 and 2.25, and H to O within 1.3.", "film's_making": "The film is modelled by 8 cubic, periodic and stoichiometric cells of 180 atoms, with no surface and no hydrogen of their own. A learned potential cooled each from a melt, at 10 K/ps from 1,900 to 700 K, at no pressure. r²SCAN relaxed the cells to zero pressure, though a cube keeps a shear stress of about 1 GPa, and aged them: it put a vacancy (neutral, and +2) or a proton at each O, or a hydride beside each metal atom, relaxed, undid that and relaxed again, and kept any form that was over 0.04 eV lower with no O–O or metal–metal bond. A wider search can still find lower ones. A sputtered or ALD film isn't made so, and its structure may differ.", "known_errors": "Against PySCF's r²SCAN with all electrons in 11 small molecules, the gradients at In, Ga and Zn were on average 10 to 12% too small with the usual potentials, and 2 to 4% with semicore ones, which free the next s and p shells. With either they were about 4% too small at O, and 3% too large at H. In four cells of amorphous InGaZnO₄, semicore potentials raised In's by 10%, Ga's by 9% and Zn's by 4%. No value here is corrected for that. In five defects' cells with the usual potentials, a cutoff of 600 eV or four k-points moved an element's in r²SCAN by under 1% on average. No larger cell was tried, and no second code has repeated a film.", "lab_check": "Against seven measured couplings of Zn, Ga and O in crystalline oxides and hydroxides, r²SCAN's median miss was 20%, which misses our bar of 15%, LAK's 20% and HSE06's 18%. r²SCAN's were 20 to 26% too small at three Ga, 43% at the one Zn, and up to 17% too large at three O. With semicore potentials, which we tried afterwards, its median miss was 18%. We found none at In or H, or in a film.", "series": "Quadrupole couplings: pairs of H in oxygen vacancies in amorphous In–Ga oxide (In:Ga = 1:2)", "cell": {"name": "cell 6, site 92", "atoms_with_no_defect": "In24 Ga48 O108", "side_Å": 13.07, "film's_density_g/cm³": 5.82}, "charge": "+2", "hydrogen_is": "one H on metal and a hydroxyl", "metals_about_the_vacant_site_in_the_perfect_film": "Ga2", "atoms_within_4_Å_of_the_defect_or_described_below,_by_their_numbers_in_this_cell,_xyz_in_Å": "the vacant site: -0.01 -0.49 -0.20; H 179: 0.00 0.00 0.00; H 180: -0.26 -1.10 3.10; O 94: 0.66 -1.16 3.41; Ga 36: -1.37 0.09 0.91; Ga 32: 0.95 1.14 -0.80; O 118: -1.85 -1.19 2.13; In 18: 1.09 -2.99 2.29; O 121: 2.26 -0.05 -1.05; O 122: -1.67 -0.63 5.09; Ga 50: -2.59 -0.25 3.58; In 5: 0.39 -0.90 5.55; O 146: -2.53 0.51 -0.38; O 165: -0.87 1.36 2.20; Ga 25: 2.06 -2.05 -0.93; O 116: 0.65 -2.20 -2.26; O 143: 2.14 -1.78 0.93; O 176: 0.22 1.15 -2.54; O 115: 1.96 1.10 1.70; Ga 33: 0.78 1.56 3.06; O 172: 0.86 1.20 4.87; O 125: -1.61 -0.88 -2.87; O 88: 1.24 2.89 -0.36; O 150: 0.49 -4.04 4.04; O 174: -0.53 -3.58 1.07; In 19: -1.39 -2.91 -1.94; O 175: -2.77 -2.46 -0.53; In 17: -2.06 1.25 -2.47; In 4: -2.58 -3.19 1.51; Ga 71: 3.09 -0.36 1.66; In 12: 0.42 -0.69 -3.74; O 134: -1.73 -3.32 5.86; O 141: -1.58 3.22 -1.38; Ga 69: -1.19 -4.55 4.49; O 155: -3.27 1.36 3.11; O 157: -2.71 -4.08 3.50; O 128: -4.09 -1.26 4.15", "nuclei": [{"nucleus": "²H of atom 179", "is": "an H on metal", "neighbours_(and_how_many_O_each_metal_has)": "Ga at 1.65 Å (3 O), Ga at 1.69 Å (3 O); nearest O at 2.50 and 2.61 Å", "C_Q_MHz": {"r²SCAN": 0.092, "LAK": 0.095, "HSE06": 0.094}, "η": {"r²SCAN": 0.24, "LAK": 0.23, "HSE06": 0.24}}, {"nucleus": "²H of atom 180", "is": "a hydroxyl's H", "neighbours_(and_how_many_O_each_metal_has)": "nearest O at 0.979 and 1.85 Å; its O has In at 2.17 Å (5 O), In at 2.19 Å (6 O)", "C_Q_MHz": {"r²SCAN": 0.25, "LAK": 0.25, "HSE06": 0.252}, "η": {"r²SCAN": 0.06, "LAK": 0.07, "HSE06": 0.06}}, {"nucleus": "¹⁷O of atom 94", "is": "a hydroxyl's O", "neighbours_(and_how_many_O_each_metal_has)": "In at 2.17 Å (5 O), In at 2.19 Å (6 O); H at 0.979 Å", "from_the_defect_Å": 0.98, "in_the_perfect_film": "Ga at 1.86 Å (4 O), In at 2.10 Å (6 O), In at 2.12 Å (5 O)", "moved_from_there_Å": 0.08, "in_the_perfect_film_in_r²SCAN": {"C_Q_MHz": 5.46, "η": 0.08}, "C_Q_MHz": {"r²SCAN": -5.18, "LAK": -5.54, "HSE06": -5.16}, "η": {"r²SCAN": 0.85, "LAK": 0.72, "HSE06": 0.91}}, {"nucleus": "⁷¹Ga of atom 36", "is": "the nearest metal to an H on metal", "neighbours": "O at 1.79, 1.83 and 1.88 Å; H at 1.65 Å; nearest metal Ga at 2.96 Å", "from_the_defect_Å": 1.65, "in_the_perfect_film": "O at 1.79, 1.81, 1.82 and 1.93 Å; nearest metal Ga at 2.98 Å", "moved_from_there_Å": 0.29, "in_the_perfect_film_in_r²SCAN": {"C_Q_MHz": 24.6, "η": 0.47}, "C_Q_MHz": {"r²SCAN": 23.3, "LAK": 23.4, "HSE06": 24.4}, "η": {"r²SCAN": 0.98, "LAK": 0.97, "HSE06": 0.98}}], "other_atoms_within_4_Å": {"columns": "the atom (and its neighbours), its distance from the defect in Å, C_Q in MHz in the perfect film in r²SCAN, the same here in r²SCAN, LAK and HSE06, and η here in r²SCAN", "rows": ["Ga 32 (3 O and 1 H, was 4 O) 1.69 19.9 -25.9 -25.9 -26.9 0.39", "O 118 (InGa2) 1.86 5.19 4.17 3.94 4.37 0.54", "In 18 (6 O) 2.46 175 182 183 191 0.61", "O 121 (Ga3) 2.47 3.13 4.19 3.95 4.33 0.63", "O 122 (In2Ga, was In2Ga2) 2.48 -2.40 -3.48 -3.29 -3.61 0.77", "Ga 50 (4 O) 2.52 22.2 -19.7 -19.9 -20.6 0.61", "In 5 (5 O) 2.54 336 301 297 317 0.41", "O 146 (In2Ga) 2.61 5.56 5.77 5.44 5.99 0.51", "O 165 (Ga3) 2.69 5.57 5.84 5.59 5.98 0.78", "Ga 25 (5 O) 2.69 19.0 14.6 14.6 15.1 0.14", "O 116 (In3Ga) 2.75 3.52 3.46 3.30 3.56 0.32", "O 143 (InGa2) 2.75 4.83 5.36 4.98 5.57 0.62", "O 176 (In2Ga2) 2.80 -2.95 -3.21 -3.11 -3.24 0.70", "O 115 (InGa2) 2.82 5.19 4.56 4.35 4.71 0.62", "Ga 33 (4 O) 2.85 -12.2 21.2 21.3 21.8 0.84", "O 172 (InGa2) 3.11 4.80 5.28 4.91 5.51 0.47", "O 125 (In3Ga) 3.14 1.34 1.39 1.27 1.55 0.88", "O 88 (InGa2, was InGa3) 3.16 -3.40 3.64 3.50 3.76 0.86", "O 150 (In2Ga) 3.18 -4.05 -4.56 -4.31 -4.77 0.96", "O 174 (In3) 3.22 4.50 4.31 3.95 4.60 0.15", "In 19 (5 O) 3.28 344 263 259 276 0.72", "O 175 (In2Ga) 3.41 5.49 5.63 5.26 5.85 0.33", "In 17 (7 O) 3.45 -69 -91 -91 -95 0.23", "In 4 (6 O) 3.50 104 -119 -119 -127 0.66", "Ga 71 (4 O) 3.52 21.2 19.1 19.1 19.6 0.48", "In 12 (5 O) 3.57 -228 -244 -242 -260 0.81", "O 134 (Ga3) 3.84 4.31 4.80 4.53 4.98 0.54", "O 141 (InGa2) 3.84 5.13 5.25 4.94 5.47 0.53", "Ga 69 (4 O) 3.84 19.5 19.7 20.0 20.7 0.36", "O 155 (InGa2) 3.88 5.07 5.02 4.65 5.28 0.61", "O 157 (InGa2) 3.88 5.02 5.44 5.17 5.61 0.59", "O 128 (Ga3) 3.97 5.10 5.79 5.54 5.93 0.63"]}, "run_times": ["r²SCAN ground state, with core levels and field gradients, in VASP, 2 runs (180 to 181 atoms): 660 to 742 s each on 16 vCPUs (Intel Xeon).", "LAK ground state, with core levels and field gradients, in VASP (181 atoms): 1,559 s on 16 vCPUs (AMD EPYC).", "HSE06 ground state, with core levels and field gradients, in VASP (181 atoms): 2,800 s on 16 vCPUs (Intel Xeon)."]}